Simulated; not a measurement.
{"formula": "Ru2HfSn", "space_group": "Fm-3m", "property": "phonon spectrum", "method": {"name": "harmonic phonons by finite displacements in r²SCAN", "program": "The DFT code for the forces and phonopy 4.13 for the interpolation, with our own scripts for the force constants and sums", "known_error": "In our tests on crystals that r²SCAN makes metals without moments, the entropy at 298 K was typically 2% from the measured one and at worst 13% too low (13 crystals), the highest optical frequency at Γ, without any longitudinal shift, typically 4% and at worst 14% (14), and the zone's boundary wasn't tested."}, "notes": ["The force constants are from frozen waves at 6 distinct wavevectors, on a superlattice that is at least 12 Å across.", "The electrons are smeared by 0.15 eV, which weakens any anomaly that comes from the Fermi surface.", "The sums over the modes are given whether or not the crystal survives to each temperature, and leave out anharmonicity, thermal expansion and the electrons' part.", "The k-points can move a metal's low modes far: in our tests a denser mesh raised one by half in one metal, and made a large imaginary one real in another.", "An instability that the Fermi surface causes between the calculated wavevectors could be missed, as could a weak one to a uniform strain.", "The Debye temperature is that of a Debye spectrum with the same mean frequency, and can lie far from the usual one, which rests on the sound waves.", "The dispersion's lines are in the reciprocal axes of the conventional cell, and run from Γ up to the wave that doubles the primitive cell. A point with * is interpolated, which is least sure for the lowest branches, and can make a real mode imaginary.", "The values leave out spin–orbit coupling."], "caution": "Some of these results are doubtful; see the notes after them.", "structure": {"cell": {"a": 6.403}, "sites": [["Ru", "8c", 0.25, 0.25, 0.25], ["Hf", "4a", 0, 0, 0], ["Sn", "4b", 0.5, 0.5, 0.5]], "relaxed_in": "r²SCAN", "starting_structure": "a calculated one from the Open Quantum Materials Database"}, "values": {"has_imaginary_modes": false, "highest_frequency_cm-1": 255, "optical_frequencies_at_gamma_cm-1": [163, 163, 163, 193, 193, 193, 222, 222, 222], "frequencies_at_zone_boundary_cm-1": {"L": [113, 113, 132, 132, 160, 176, 188, 188, 190, 212, 212, 217], "X": [117, 123, 123, 134, 134, 161, 161, 181, 218, 222, 223, 223]}, "dispersion_cm-1": {"(ζ, 0, 0)": {"ζ = 0": [0, 0, 0, 163, 163, 163, 193, 193, 193, 222, 222, 222], "ζ = 1/4*": [40, 40, 73, 160, 161, 161, 187, 187, 215, 219, 222, 222], "ζ = 1/2": [78, 78, 128, 149, 151, 151, 178, 178, 207, 222, 222, 249], "ζ = 3/4*": [109, 109, 126, 139, 139, 168, 168, 178, 190, 222, 222, 251], "ζ = 1": [117, 123, 123, 134, 134, 161, 161, 181, 218, 222, 223, 223]}, "(ζ, ζ, 0)": {"ζ = 0": [0, 0, 0, 163, 163, 163, 193, 193, 193, 222, 222, 222], "ζ = 1/4*": [56, 60, 96, 154, 160, 160, 185, 202, 210, 214, 220, 222], "ζ = 1/2": [95, 100, 127, 147, 163, 172, 176, 194, 207, 209, 212, 218], "ζ = 3/4*": [117, 121, 122, 135, 160, 163, 172, 179, 207, 212, 215, 227], "ζ = 1": [117, 123, 123, 134, 134, 161, 161, 181, 218, 222, 223, 223]}, "(ζ, ζ, ζ)": {"ζ = 0": [0, 0, 0, 163, 163, 163, 193, 193, 193, 222, 222, 222], "ζ = 1/8*": [38, 38, 59, 161, 162, 162, 194, 194, 199, 220, 220, 222], "ζ = 1/4*": [70, 70, 112, 156, 156, 156, 194, 194, 211, 216, 216, 219], "ζ = 3/8*": [96, 96, 144, 144, 148, 163, 190, 190, 205, 213, 213, 217], "ζ = 1/2": [113, 113, 132, 132, 160, 176, 188, 188, 190, 212, 212, 217]}}, "density_of_states": {"bin_width_cm-1": 20, "percent_of_modes": [0, 0, 1, 2, 4, 10, 13, 10, 17, 14, 19, 9, 1]}, "mean_frequency_cm-1": 168, "mean_frequency_by_element_cm-1": {"Ru": 184, "Hf": 139, "Sn": 164}, "debye_temperature_of_the_mean_frequency_K": 322, "widest_gap_cm-1": 0, "zero_point_energy_meV_per_atom": 31.2, "vibrational_free_energy_meV_per_atom": {"50 K": 31, "100 K": 28, "200 K": 11, "298 K": -17, "600 K": -147, "1000 K": -378}, "vibrational_entropy_J_per_K_mol_atoms": {"50 K": 2.1, "100 K": 9.5, "200 K": 22.8, "298 K": 32.0, "600 K": 48.9, "1000 K": 61.5}, "isochoric_heat_capacity_J_per_K_mol_atoms": {"50 K": 5.8, "100 K": 15.7, "200 K": 22.0, "298 K": 23.5, "600 K": 24.6, "1000 K": 24.8}, "isochoric_specific_heat_at_298_K_J_per_g_K": 0.189, "mean_on_site_force_constant_N_per_m": {"Ru": 211, "Hf": 217, "Sn": 200}, "rms_displacement_along_one_axis_at_298_K_Å": {"Ru": 0.054, "Hf": 0.054, "Sn": 0.057}, "rms_displacement_along_one_axis_at_0_K_Å": {"Ru": 0.031, "Hf": 0.027, "Sn": 0.031}}, "ground_state": {"method": "r²SCAN", "program": "dft", "energy_above_hull_meV_per_atom": 0, "magnetic_order": "none"}, "notes_on_the_results": {"notes": ["The zone's boundary is listed only where a wave doubles the cell. The softest mode there has 78% of its kinetic energy on Hf and 22% on Ru, and moves the atoms mostly across the wavevector. Hf moves furthest.", "The spectrum has no gap wider than 6 cm⁻¹.", "It's calculated as a metal, without LO–TO splitting, so if the real crystal has a gap, the top of each band of modes may be too low.", "The remaining notes are on the crystal's structure and ground state.", "The ground state's bands, in r²SCAN, touch or overlap only slightly, and that functional can close a real gap."]}, "run_times": {"this_property": ["r²SCAN single point (4 atoms, 3,456 k-points): 11 s on 4 vCPUs (Intel Xeon).", "r²SCAN single point, 11 runs: from 37 s (8 atoms, 1,728 k-points) to 3.6 min (16 atoms, 864 k-points) on 16 vCPUs, summing to 22 min.", "phonopy, phonon spectrum and thermal properties from given force constants (4 atoms): 2 s on 4 vCPUs (AMD EPYC).", "phonopy, phonon density of states from given force constants (4 atoms): 2 s on 4 vCPUs (AMD EPYC).", "phonopy, phonon dispersion from given force constants (4 atoms): 2 s on 4 vCPUs (AMD EPYC).", "Together these used 5.8 vCPU-hours."]}}